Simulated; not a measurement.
{"formula": "Ra3PbS4", "space_group": "Pmmm", "property": "spin–orbit splittings at the band edges", "method": {"name": "r²SCAN with spin–orbit coupling", "program": "dft", "known_error": "In our tests on 11 semiconductors with no atom heavier than tellurium, r²SCAN's split-off energies were typically 5% under the measured ones (in Carrier and Wei, arXiv:cond-mat/0403409), while its gaps are usually too narrow, and its spin splittings have had only one test against measurement (Sakano et al., arXiv:1205.3005)."}, "notes": ["The bands, and so the gap, were made self-consistent with spin–orbit coupling, with no atom moved.", "The crystal has an inversion, which with time reversal keeps every level twofold, so no band's spins are split.", "Coordinates of k are in the reciprocal axes of the conventional cell.", "The remaining notes are on the crystal's structure and ground state.", "Nearly all the compounds of Ra from which the hull is built are copies of like elements' compounds, so a missing competing phase is likelier than usual.", "The gap in r²SCAN+rVV10 is typically 20 to 30% too narrow, by our tests.", "With spin–orbit coupling a gap in r²SCAN+rVV10 is usually too narrow, so it needn't be nearer the real one than the gap without."], "values": {"r²SCAN_gap_without_the_coupling_eV": 2.37, "r²SCAN_gap_with_the_coupling_eV": 1.85, "valence_top_at": "zone-boundary point k = (0.5, 0, 0)", "conduction_bottom_at": "zone-boundary point k = (0, 0.5, 0.5)", "valence_spin_splitting_meV": 0, "valence_spin_splitting_coefficient_α_eV_Å": 0, "conduction_spin_splitting_meV": 0, "conduction_spin_splitting_coefficient_α_eV_Å": 0}, "structure": {"cell": {"a": 4.543, "b": 6.443, "c": 9.108}, "sites": [["Ra", "1a", 0, 0, 0], ["Ra", "2t", 0.5, 0.5, 0.2568], ["Pb", "1c", 0, 0, 0.5], ["S", "1e", 0, 0.5, 0], ["S", "1g", 0, 0.5, 0.5], ["S", "2s", 0.5, 0, 0.2663]], "relaxed_in": "r²SCAN+rVV10", "starting_structure": "a guess, made by putting other elements into another crystal's structure, with its cell estimated from like compounds, by learned potentials and a fit to DFT's volumes"}, "ground_state": {"method": "r²SCAN+rVV10", "program": "dft", "energy_above_hull_meV_per_atom": 32, "magnetic_order": "none"}, "notes_on_the_results": {"notes": ["Without the coupling, the conduction edge at the zone-boundary point k = (0.5, 0.5, 0.5) has three levels within 1.86 eV. With it, the second pair of levels there lies 1.63 eV higher than the first, and the third 2.33 eV higher. The closest fit to one threefold level has a split-off energy of 1.24 eV. That doesn't count as a value, since levels so far apart may be unrelated, and fit by chance.", "Without the coupling, the valence edge isn't a threefold level that lies clear of the other bands, so it gets no split-off energy."]}, "run_times": {"this_property": ["r²SCAN single point, 2 runs (8 atoms): 18 s (36 k-points) and 38 s (140 k-points) on 4 vCPUs (Intel Xeon).", "r²SCAN single point with band energies, 3 runs (8 atoms, 36 k-points): from 16 s (bands at 10 k-points) to 59 s (bands at 80 k-points) on 4 vCPUs (Intel Xeon), summing to 1.7 min.", "r²SCAN+SOC single point with band energies (8 atoms, 36 k-points, with a search for the band edges over many further k-points): 93 s on 16 vCPUs (AMD EPYC).", "Together these used 35 vCPU-minutes."]}}